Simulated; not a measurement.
{"step": "SiH4* + Cl* → SiH3* + HCl*", "face": "NiSi(010)", "about": "Part of a network of reactions for the thermal atomic layer deposition of NiSi on itself. The slab was cut from the crystal at rev-vdW-DF2's lattice (a = 5.156, b = 3.364, c = 5.600 Å), and is 6.7 Å thick, with its lowest 40% of atoms held and Ni and Si outermost. In rev-vdW-DF2 its surface energy is 16% above that of the lowest face that was tried, (111), at chemical potentials midway between those of the film's equilibria with its two neighbouring solids. In rev-vdW-DF2's tests of this slab with Cl, CO and an adatom, a finer k-mesh than the energies' moved an energy of adsorption by up to 0.01 eV (0.9%), a wider cell (where the site was the same) by 0.05 eV (3.9%), and more held layers by 0.03 eV (2.3%), where the percentages are of those energies' mean size. Large adsorbates in the wide cell also shift the top atoms sideways, by up to 0.5 Å, which those tests don't cover. ", "method": "Plane-wave PAW DFT in our DFT code. rev-vdW-DF2 made the structures and vibrations, from starts that learned potentials proposed, and r²SCAN+rVV10, optB88-vdW and RPBE are single points on those structures. optB88-vdW is close kin to rev-vdW-DF2, so their agreement shows little, and RPBE has no dispersion, so it binds large fragments too weakly. A star marks what is adsorbed. Each fragment is alone in its cell on a clean face, where a film that grows is crowded and rough. Energies are electronic, with no zero-point energy unless they say so. The slab is Ni40Si40, with its lowest 32 atoms held, in a cell of 1.16 nm² by 25 Å, with a dipole correction. Its k-mesh is 2×2 shifted for structures and 3×3 shifted for energies, which are extrapolated from a Gaussian smearing of 0.2 eV. Each energy had a search for lower electronic states. rev-vdW-DF2's also tested for a magnet, and the other methods have spin only where it found one. Wavenumbers are with the slab held still, so by the reduced mass the stretch of a bond to one of its atoms is too low, by up to about half where that atom is much the lighter. Reactants and products are each at their lowest found, and apart, from runs that aren't among those timed here. For a metal complex that any cycle doses, a whole silane, H2, O2, O3 and N2O, that is only among the forms in which it lands from the gas. Atoms count as bonded within 1.22 times the sum of their covalent radii plus 0.1 Å, and hollows of different stacking aren't told apart.", "search": "The learned potential PET-MAD began 18 scans and 40 guesses with the bonds half made, and refined the lowest, which it also tried at 24 other places. Another learned potential climbed from 32 copies of the lowest tops. DFT tried 3 of the lowest paths, and a lower one may exist. Moves between sites and conformers are taken to be faster than the step. One calculator jumped between all these structures, which is the likely cause of any warning on its trajectory's energy.", "known_errors": ["Against 15 barriers of small molecules on Ru, Rh, Ir and NiAl, derived from measurements (three are those of functionals that match molecular beams, one of them RPBE), the mean absolute error was 0.41 eV (46% of the mean size) in rev-vdW-DF2, 0.50 (55%) in r²SCAN+rVV10, 0.35 (39%) in optB88-vdW and 0.16 (18%) in RPBE. On average rev-vdW-DF2 put the 7 from the gas 0.56 eV (77%) too low, the 5 splittings on the surface 0.29 eV (31%) too low and the 3 recombinations 0.28 eV (22%) too high. In rev-vdW-DF2, 29 differences between them of over 0.2 eV (0.87 on average) were 58% off, and 86% had the right sign. So rev-vdW-DF2 missed our pass mark (0.2 eV and 25%, with differences under 50% off and 85% right in sign). RPBE met it. Trends between faces are barely tested. No measured case had a halogen, a precursor or a large ligand, or was on Mo or a silicide.", "A random 162 steps were searched again on PET-MAD alone, about three times as hard and from another seed. In rev-vdW-DF2 its top was over 0.1 eV lower (about 14% of a typical barrier) in 24, and that much higher in 11. Only 10 of the lower ones were converged saddles that lead to the products, and those were at most 0.5 eV lower.", "As a test of the program alone, VASP made r²SCAN+rVV10 single points on the same structures for 1099 steps of smaller fragments without spin. Its barriers differed from our DFT code's by a mean 0.004 eV (0.6% of their mean size), and by at most 0.03."], "outcome": "The top is a saddle that was converged on DFT's forces, with a negative curvature along its mode. DFT relaxations from its two sides gave the structures before and after it. Those could stop at 0.05 eV/Å, so either may be a shelf and no true minimum.", "top_above_the_reactants_eV": {"rev-vdW-DF2": 1.17, "r²SCAN+rVV10": 1.37, "optB88-vdW": 1.21, "RPBE": 1.2, "range": "0.20 eV, 16% of their mean size (0.20 eV without RPBE)"}, "reaction_energy_eV": {"rev-vdW-DF2": 1.03, "r²SCAN+rVV10": 1.17, "optB88-vdW": 1.02, "RPBE": 0.93, "range": "0.24 eV, 23% of their mean size (0.15 eV without RPBE)", "signs": "agree"}, "rates": {"about": "By transition-state theory, at kT/h over the highest in free energy of the top and the two sides, with no tunnelling, diffusion or count of equivalent paths. Where two fragments meet, a constant is per site, and is to be multiplied by both coverages. The adsorbate's atoms vibrate harmonically on a rigid slab, with imaginary modes and those under 50 cm⁻¹ raised to that, which understates the entropy of what is loosely bound.", "°C": [200, 300, 400], "forward": {"rev-vdW-DF2_zero_point_change_to_the_top_eV": -0.06, "rev-vdW-DF2_prefactor_over_the_top_at_300_°C_per_s": "1.4e+13", "log10_rate_constant_per_s": {"rev-vdW-DF2": [1.2, 3.4, 4.9], "r²SCAN+rVV10": [-0.9, 1.6, 3.4], "optB88-vdW": [0.8, 3.0, 4.6], "RPBE": [0.9, 3.1, 4.6], "range": [2.1, 1.8, 1.5], "range_without_RPBE": [2.1, 1.8, 1.5]}}, "backward": {"rev-vdW-DF2_zero_point_change_to_the_top_eV": -0.02, "rev-vdW-DF2_prefactor_over_the_top_at_300_°C_per_s": "5.1e+11", "log10_rate_constant_per_s": {"rev-vdW-DF2": [10.4, 10.6, 10.8], "r²SCAN+rVV10": [9.9, 10.2, 10.4], "optB88-vdW": [9.9, 10.2, 10.4], "RPBE": [9.1, 9.5, 9.8], "range": [1.3, 1.1, 1.0], "range_without_RPBE": [0.5, 0.4, 0.4]}}}, "in_rev-vdW-DF2": {"apart": {"SiH4*": "Si to 2 Ni; H to 1 Ni (×2)", "Cl*": "Cl to 1 Si", "HCl*": "no bond to the slab", "SiH3*": "Si to 1 Ni and 1 Si; H to 1 Ni"}, "along_the_path": {"before": {"eV_against_the_top_on_the_structures_mesh": -1.19, "parting_Si1–H5_Å": 1.69, "forming_H5–Cl6_Å": 2.87, "bonded": "Si to 2 Ni; H to 1 Ni (×2); Cl to 1 Si"}, "top": {"eV_against_the_top_on_the_structures_mesh": 0.0, "parting_Si1–H5_Å": 2.77, "forming_H5–Cl6_Å": 1.36, "bonded": "Si to 2 Ni and 1 Si; H to 1 Ni"}, "after": {"eV_against_the_top_on_the_structures_mesh": -0.03, "parting_Si1–H5_Å": 3.2, "forming_H5–Cl6_Å": 1.31, "bonded": "Si to 2 Ni and 1 Si; H to 1 Ni"}}, "at_the_top": {"bonds_to_the_slab_Å": {"Si1–Ni(s)": [2.29, 2.37], "Si1–Si(s)": [2.92], "H4–Ni(s)": [1.66]}, "own_bonds_Å": {"Si1–H2": 1.5, "Si1–H3": 1.5, "Si1–H4": 1.62, "H5–Cl6": 1.36}, "bader_charge_e": -0.02, "bader_charges_e": {"Si1": 1.88, "H2": -0.62, "H3": -0.65, "H4": -0.54, "H5": 0.26, "Cl6": -0.35}, "work_function_eV": {"clean": 5.01, "with_it": 4.86}, "d_band_centre_of_the_bonded_atoms_when_clean_eV": -1.77, "largest_move_of_a_slab_atom_Å": 0.22, "wavenumbers_cm-1": "39i 49 80 103 183 276 292 345 421 498 574 724 891 1266 1495 1863 2057 2128", "structure_Å": "Si1 0.00 0.00 1.83; H2 -0.76 0.20 3.11; H3 1.45 0.25 2.14; H4 -0.02 -1.62 1.75; H5 -2.35 1.46 1.71; Cl6 -3.40 1.94 2.44; Si(s) 1.04 1.95 -0.07; Ni(s) -1.02 0.94 0.02; Ni(s) -0.38 -1.60 0.13"}}, "doubts": ["Some of these results are doubtful; see the notes after them."], "notes_on_the_results": {"doubts": ["SiH3* has a pose 0.10 eV lower in rev-vdW-DF2 that counts as broken, though its Si–H distance is only 2.08 Å, so its energy depends on where a bond is taken to end."]}, "run_times": ["a search for a fragment's poses with the learned potential PET-MAD (85 atoms): 318 s on 16 vCPUs (Intel Xeon).", "a search for a step's saddles with the learned potential PET-MAD (86 atoms): 2,694 s on 16 vCPUs (Intel Xeon).", "rev-vdW-DF2 search for a saddle and its ends in our DFT code, with the learned potential PET-MAD choosing the steps, 2 runs (86 atoms): 591 to 2,824 s each on 16 vCPUs (AMD EPYC, Intel Xeon).", "rev-vdW-DF2 relaxation of a slab in our DFT code (80 atoms): 40 s on 16 vCPUs (Intel Xeon).", "rev-vdW-DF2 single point on a slab in our DFT code, with a search for lower electronic states, 3 runs (80 to 86 atoms): 38 to 570 s each on 16 vCPUs (Intel Xeon).", "r²SCAN+rVV10 single point on a slab in our DFT code, with a search for lower electronic states, 2 runs (80 to 86 atoms): 189 to 477 s each on 16 vCPUs (AMD EPYC, Intel Xeon).", "optB88-vdW single point on a slab in our DFT code, with a search for lower electronic states, 2 runs (80 to 86 atoms): 35 to 65 s each on 16 vCPUs (AMD EPYC).", "RPBE single point on a slab in our DFT code, with a search for lower electronic states, 2 runs (80 to 86 atoms): 28 to 33 s each on 16 vCPUs (AMD EPYC).", "searches for saddles and their ends with a learned potential, and not DFT (86 atoms): 9 s on one shared H100.", "rev-vdW-DF2 force constants of an adsorbate by finite differences in our DFT code (86 atoms): 605 s on 16 vCPUs (AMD EPYC)."]}